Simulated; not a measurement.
{"formula": "K2CeScTe4", "space_group": "P2/m", "property": "effective masses", "method": {"name": "r²SCAN+rVV10 without spin–orbit coupling or phonons, as the bare bands' conductivity masses, averaged over each edge's carriers at 300 K", "program": "The DFT code and BoltzTraP2 26.3.1", "known_error": "We have no test on magnets or on bands as narrow as its holes', whose masses depend strongly on the functional, and whose real carriers often hop as small polarons."}, "notes": ["A carrier's mass is the harmonic mean over directions.", "The distance to the next band is the least at one k-point, among the states within 0.1 eV of the edge.", "Spin–orbit coupling on its heavy atoms can change the masses markedly.", "The moments are held in their order, which a real crystal may have lost at 300 K. Another order, even of nearly the same energy, can halve or double a heavy mass.", "Values are capped at 50 mₑ. A heavier mass is only rough, and the interpolation's noise can make it far too light.", "The remaining notes are on the crystal's structure and ground state.", "r²SCAN leaves the 4f electron of trivalent Ce at the Fermi level, which can make an insulator a metal. A partly filled 4f shell has several states in r²SCAN, and a calculation can end in one that is up to 0.1 eV per atom above the lowest.", "Beside the open 4f shell of trivalent Ce, Eu or Yb, the gap in r²SCAN+rVV10 usually opens at the 4f levels, and was 4 to 8 times too narrow in our tests on five oxides.", "r²SCAN+rVV10 can choose the wrong magnetic order, or give one to a crystal that really has none."], "caution": "Some of these results are doubtful; see the notes after them.", "values": {"electron_mass_mₑ": 0.82, "electron_masses_by_direction_mₑ": {"along b": 0.56, "at 6° from the normal to the bc plane": 0.86, "at 6° from c": 1.4}, "electron_density_of_states_mass_mₑ": 1.4, "effective_density_of_conduction_states_at_300_K_per_cm3": 4.1e+19, "distance_to_the_next_conduction_band_of_its_spin_eV": 0.05, "hole_mass_mₑ": "over 50", "hole_masses_by_direction_mₑ": {"at 5° from [10−1]": "over 50", "along b": "over 50", "at 10° from [101]": "over 50"}, "hole_density_of_states_mass_mₑ": 26, "effective_density_of_valence_states_at_300_K_per_cm3": 3.2e+21, "distance_to_the_next_valence_band_of_its_spin_eV": 0.71}, "structure": {"cell": {"a": 7.753, "b": 4.459, "c": 8.483, "beta": 107.6}, "sites": [["K", "1a", 0, 0, 0], ["K", "1e", 0.5, 0.5, 0], ["Ce", "1f", 0, 0.5, 0.5], ["Sc", "1g", 0.5, 0, 0.5], ["Te", "2m", 0.2569, 0, 0.7135], ["Te", "2n", 0.2823, 0.5, 0.2958]], "relaxed_in": "r²SCAN+rVV10", "starting_structure": "a calculated one from the Alexandria database"}, "ground_state": {"method": "r²SCAN+rVV10", "program": "dft", "energy_above_hull_meV_per_atom": 23, "magnetic_order": "antiferromagnetic", "kind_of_order_is_decided_in_this_method": false}, "notes_on_the_results": {"notes": ["Holes: 2800 mₑ at 5° from [10−1], 4900 along b and 5300 at 10° from [101], with a harmonic mean of 4000. Their density-of-states mass, with all bands and valleys, is 25.6 mₑ. At the edge's own wavevector, the next band of its spin lies 0.71 eV lower. Among the states within 0.1 eV of the edge, that vertical distance is no smaller.", "The gap of these bands, 0.73 eV, is well under HSE06's, 1.82, so their edges may be other states than the real ones, or have other shapes.", "The conduction band may be cerium's 4f, which r²SCAN misplaces.", "The magnetic cell is twice as large as the crystal's primitive cell. That folds the bands, so the next band can be the same one, brought from another wavevector.", "The remaining notes are on the crystal's structure and ground state.", "The magnetic order is undecided, since the lowest states are too close to rank with confidence."]}, "run_times": {"this_property": ["r²SCAN+rVV10 single point with band energies, 5 runs (16 atoms, 72 k-points, spin-polarised): from 2.8 min (bands at 40 k-points) to 14 min (bands at 320 k-points) on 16 vCPUs (Intel Xeon), summing to 43 min.", "BoltzTraP2, band interpolation and Boltzmann transport (16 atoms, 14 bands, 496 irreducible k-points): 6 s on 4 vCPUs (AMD EPYC).", "Together these used 11 vCPU-hours."]}}